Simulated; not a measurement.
{"title": "A matched pair for the selective deposition of Mo: MoO₂Cl₂, with MeSO₃H as the inhibitor, on TiN(100) and on Al₂O₃", "precursor": "MoO₂Cl₂ [dichlorodioxomolybdenum]", "inhibitor": "MeSO₃H [methanesulfonic acid]", "co-reactant": "H₂ [hydrogen]", "series": ["Selective deposition: MoO₂Cl₂ [dichlorodioxomolybdenum], after each inhibitor, on two surfaces. The first is bare TiN(100), and the second is amorphous Al₂O₃ with 7.2 OH per nm²"], "method": "Plane-wave PAW DFT, on periodic slabs. Learned potentials quenched any glass and proposed the poses and paths, and r²SCAN+rVV10 refined the lowest, so it gives the structures, bond lengths and charges. The other functionals' energies are single points on those structures, with hybrids only where the slab has a gap. A lower pose or path may exist, and only a few sorts of first reaction were searched. On a layer those were up to three sorts at what is left of the surface, and one attack on the inhibitor.", "known_errors": "Such calculations failed our test of whether they predict a measured selectivity. A kinetic rule, which we fixed beforehand, turned their energies into a call of growth on one surface, on the other, or with no selectivity. It was right for 22 of 50 published cases (44%), where always saying “no selectivity” is right for 25. Of the 25 selective cases it got 6 and had 3 backwards, and it called 9 of the other 25 selective. Where all the functionals agreed it was right for 19 of 38. On 24 further cases it got 11, as does that same guess. This tests the slabs, the energies and that rule together, and says nothing of any one energy's accuracy. The simpler comparisons of rates that are given here weren't tested themselves, and neither they nor the methods' agreement should be read as a forecast of whether or where a film grows. Each surface is one small, ideal patch, which is taken to stay as it is. A rate is that of the most reactive site that was found, however scarce, so a face with few such sites can seem as reactive as one with many. Steps, grain boundaries, dirt, later reactions, the precursor's decomposition in the gas and the growth of nuclei are left out, so a ratio of first steps' rates isn't a film's selectivity. This method's transition states missed our check against measurements: r²SCAN+rVV10 put 18 of 19, mostly of small molecules on silicon and metals, lower against the gas than experiments do, and was off by 0.38 eV on average (76% of their mean size, or 3.7 decades in a rate at 250 °C), and rev-vdW-DF2 by 0.30 eV (59%). A second check judged r²SCAN+rVV10's mean errors by pass marks that we fixed beforehand. Its measurements are mostly of small molecules, and its desorptions mostly of weakly bound ones, near 200 K. The 55 free-energy barriers to desorption from metals were 22% off, mostly too high, which passes, but is no better than guessing one value for all (rev-vdW-DF2 was 30% off, mostly too low, and misses). Without Au and Ag r²SCAN+rVV10's error is 32%, which would miss. The 31 on bare oxides and graphite were 18% off, which passes (rev-vdW-DF2 was 29% off, and misses). The 20 prefactors of desorption were 1.5 decades off, mostly too high, which only just passes, but is no better than guessing one value for all. The 16 free-energy barriers to a first reaction on metals were 26% off, mostly too low, which misses (rev-vdW-DF2 was 26% off, mostly too low, and misses). The 14 free-energy barriers to a layer's decomposition on metals were 51% off, mostly too high, which misses, and is no better than guessing one value for all (rev-vdW-DF2 was 50% off, and misses). The worst was four times too high, in a perfect layer that left its fragments no free site, and 3 more layers gave no value. The 10 chances that a precursor reacts at a collision were 4.2 decades off, too high in 8, which misses, and is no better than guessing one value for all (rev-vdW-DF2 was 4.0 decades off, too high in 8, and misses). About half of those references are our estimates from the dose that saturates a face, whereas the calculation is for its best site. The 12 chances that H₂ or CH₄ reacts at a collision with a metal were 1.6 decades off, too high in 12, which passes (rev-vdW-DF2 was 1.0 decades off, too high in 10, and passes). The 43 full layers' densities were 27% off, which misses. On metals the outcome was right for 42 of 43 molecules that react on heating, and 18 of 27 that leave whole, which misses. Another 5 of its slowest cases hadn't ended. No rate was checked for a precursor of Mo, Ru or Hf, on a native oxide, or for any precursor on a layer. The Al₂O₃ slab isn't in its lowest form. The values here count from the slab as it was prepared, unless they say otherwise.", "definitions": "Energies are electronic ones, in eV, with no zero-point term. A binding energy, a top and a reaction energy count from the surface and the molecule apart, and are negative where they lie lower. A reaction's top is its highest saddle, or what stands in for one, and its products may lie higher still. Its barrier is that top above the whole molecule's bound state, as it's given. No barrier was searched between that state and the gas or a path's start, so the desorption barrier is taken as the binding's size. A reaction's values are those of the site where its path was followed, and its product may lie lower at another. A table of the fastest reaction's rates takes each method's own fastest at each temperature. But on a layer each reaction's way in from the gas was followed too, and gives the top where it's the harder step. A layer's loss counts from the intact layer, with any co-reactant apart. It's that of one of the better-held molecules, so a weaker one may go sooner, and the last ones later. A method that has no value for it is given r²SCAN+rVV10's in the fates. Those and the uptakes are a freshly dosed layer's, before any co-reactant. A star marks what is bound to the surface, and ·H a molecule or ligand that has taken up a hydrogen.", "rates": {"about": "Rates are by transition-state theory, from each named method's energies on r²SCAN+rVV10's structures, with a value for each temperature. The spread is the range of the methods' logarithms. rev-vdW-DF2 and optB88-vdW are close kin, so their agreement shows little. Gases are ideal, with their translation, rigid rotation, symmetry number and spin. Calculated vibrations are r²SCAN+rVV10's harmonic ones, of the whole molecule and of the surface's light atoms that it engages. A small imaginary one counts as real, and any under 50 cm⁻¹ is raised to that. Vibrations from the clean face are r²SCAN+rVV10's harmonic ones for the same sort of state without the inhibitor, so they leave out any entropy that crowding takes. Estimated vibrations come from a rule of ours, which turns a gas's rigid motions into soft vibrations and is fitted to calculated ones, so their prefactors are only typical ones. On 919 calculated states, most of them outside that fit, it misses the free energy's thermal part by 12% on average (about 13-fold in a rate at 280 °C), and by far more with bulky ligands, so it's shifted to match a like calculated state where there is one. Every site is taken to cover 0.2 nm², to match the calculated one, to ignore its neighbours and to trap each molecule that strikes it while it's empty. Desorption follows from that by detailed balance. “At once” marks a constant over kT/h, about 10¹³ s⁻¹, where this theory fails and no spread is given. A reaction's rate is how fast an unreacted site is converted for good, if that were its only reaction. A product can fall back until its by-product leaves, or until a further step uses it up, which is assumed to take a second. Only the time that a site spends unreacted is counted, so a rate can exceed that step's. A reaction with no barrier, whose product lies below the bound molecule, is taken straight from the gas, with no wait as that molecule, so its rate is an upper limit. A layer's group that leaves as a molecule counts as lost only once it's in the gas. An H atom that splits off an arriving molecule on a metal is assumed not to return. The rate includes the wait for a molecule, so it can't exceed the collisions, and methods that all reach that limit may still differ on the barrier. Tunnelling, other conformers and a weakly bound molecule's free gliding are left out, so the spread isn't the whole error. These are single steps on an ideal face, and not rates of growth.", "celsius": [250, 400, 550], "pressures_Pa": {"inhibitor": 100, "co-reactant": 100}}, "surfaces": {"TiN(100)": {"is": "bare TiN(100)", "work_function_eV": {"r²SCAN+rVV10": 2.79}}, "Al₂O₃": {"is": "amorphous Al₂O₃ with 7.2 OH per nm²", "note": "This is one patch of 1.1 nm² of one glass, whose sites differ from each other and from other patches'.", "slab's_band_edges_from_the_vacuum_eV": {"r²SCAN+rVV10": {"highest_filled": -6.72, "lowest_empty": -2.14}, "HSE06-D3(BJ)": {"highest_filled": -7.6, "lowest_empty": -1.92}}}}, "precursor_on_the_clean_surfaces": {"TiN(100)": {"whole_molecule": {"held_by": "2 bonds between its O and the face's Ti, 1 bond between its Mo and the face's N and 2 bonds between its Cl and the face's Ti", "shortest_distances_Å": {"its O to the face's Ti": 1.91, "its Mo to the face's N": 2.03, "its Cl to the face's Ti": 2.45}, "its_most_stretched_bond": "Mo–Cl, by 13%", "bader_charge_of_the_bound_molecule_e": -1.6, "binding_energy_eV": {"r²SCAN+rVV10": -4.87, "rev-vdW-DF2": -4.16, "optB88-vdW": -4.36, "spread": "0.71 eV (15%)"}, "vibrations": "calculated", "desorption": {"log10_prefactor_per_second_at_400_C": 18.5, "log10_rate_constant_per_second": {"r²SCAN+rVV10": [-27.1, -16.9, -10.5], "rev-vdW-DF2": [-20.3, -11.6, -6.1], "optB88-vdW": [-22.2, -13.1, -7.4], "spread": [6.8, 4.4]}}}, "fastest_reaction_by_r²SCAN+rVV10_at_400_C": {"equation": "MoO₂Cl₂ → MoO₂Cl* + Cl*", "doubts": ["Some of these results are doubtful; see the notes after them."], "sort": "scission of its Mo–Cl bond", "lengths_at_its_top_Å": {"Mo–Cl, parting": 4.0}, "bader_charge_of_the_gas's_atoms_at_its_end_e": -1.69, "reaction_energy_eV": {"r²SCAN+rVV10": -4.26, "rev-vdW-DF2": -3.53, "optB88-vdW": -3.77, "spread": "0.73 eV (17%)"}, "vibrations": "calculated", "log10_prefactor_per_second_at_400_C": 12.6, "notes_on_the_results": {"doubts": ["By r²SCAN+rVV10 at 400 °C its product mostly falls back, so its rate rests on the assumed further step, and would be higher if that is quicker."]}}}, "Al₂O₃": "It isn't given here."}, "inhibitor_on_the_clean_surfaces": {"TiN(100)": {"whole_molecule": {"held_by": "2 bonds between its O and the face's Ti", "shortest_distances_Å": {"its O to the face's Ti": 2.34}, "bader_charge_of_the_bound_molecule_e": -0.06, "binding_energy_eV": {"r²SCAN+rVV10": -0.97, "rev-vdW-DF2": -0.8, "optB88-vdW": -0.92, "spread": "0.17 eV (18%)"}, "vibrations": "calculated", "desorption": {"log10_prefactor_per_second_at_400_C": 16.8, "log10_rate_constant_per_second": {"r²SCAN+rVV10": [8.6, 10.5, 11.6], "rev-vdW-DF2": [10.2, 11.7, 12.6], "optB88-vdW": [9.1, 10.8, 11.9], "spread": [1.6, 1.2, 1.0]}}}, "fastest_reaction_by_r²SCAN+rVV10_at_400_C": {"equation": "MeSO₃H → O₃SMe* + H*, by O–H scission, with the H going to the face's N", "doubts": ["Some of these results are doubtful; see the notes after them."], "sort": "scission of its O–H bond at the face's N", "bader_charge_of_the_gas's_atoms_at_its_end_e": -0.45, "reaction_energy_eV": {"r²SCAN+rVV10": -2.48, "rev-vdW-DF2": -2.11, "optB88-vdW": -2.27, "spread": "0.37 eV (15%)"}, "vibrations": "calculated", "notes_on_the_results": {"doubts": ["No barrier was found on the path to its product, so its rate is an upper limit."]}}, "other_reactions": [{"equation": "MeSO₃H → CH₃SO₂* + HO*", "r²SCAN+rVV10": {"reaction_energy_eV": -4.11}, "notes_on_the_results": {"doubts": ["No path was found."]}}]}, "Al₂O₃": {"cell": "1.11 nm², 111 atoms before the gas, 1×1 k-points and 540 eV", "whole_molecule": {"held_by": "1 bond between its O and the face's Al and 1 hydrogen bond between its H and the face's O", "shortest_distances_Å": {"its O to the face's Al": 1.93, "its H to the face's O": 1.39}, "its_most_stretched_bond": "O–H, by 11%", "bader_charge_of_the_bound_molecule_e": -0.1, "binding_energy_eV": {"r²SCAN+rVV10": -1.47, "rev-vdW-DF2": -1.33, "optB88-vdW": -1.43, "HSE06-D3(BJ)": -1.45, "ωB97M-V": -1.41, "spread": "0.14 eV (10%)"}, "vibrations": "calculated", "desorption": {"log10_prefactor_per_second_at_400_C": 18.3, "log10_rate_constant_per_second": {"r²SCAN+rVV10": [4.7, 7.8, 9.7], "rev-vdW-DF2": [6.1, 8.8, 10.5], "optB88-vdW": [5.1, 8.0, 9.9], "HSE06-D3(BJ)": [4.9, 7.9, 9.8], "ωB97M-V": [8.2]}}}, "fastest_reaction_by_r²SCAN+rVV10_at_400_C": {"equation": "OH* + MeSO₃H → O₃SMe* + H₂O (one of its paths)", "sort": "condensation of its O–H with the face's O–H group", "lengths_at_its_top_Å": {"O–H, parting": 1.99, "H–O, forming": 0.96, "Al–O, forming": 2.41}, "reaction_energy_with_the_by_product_in_the_gas_eV": {"r²SCAN+rVV10": -1.38, "rev-vdW-DF2": -1.18, "optB88-vdW": -1.31, "HSE06-D3(BJ)": -1.46, "ωB97M-V": -1.51, "spread": "0.33 eV (24%)"}, "desorption_barrier_of_the_by_product_eV": {"r²SCAN+rVV10": 0.9, "rev-vdW-DF2": 0.78, "optB88-vdW": 0.83, "HSE06-D3(BJ)": 0.8, "ωB97M-V": 0.87, "spread": "0.12 eV (13%)"}, "vibrations": "calculated and estimated", "log10_prefactor_per_second_at_400_C": 11.9}, "other_reactions": [{"equation": "MeSO₃H → O₃SMe* + H*, by O–H scission", "r²SCAN+rVV10": {"reaction_energy_eV": -1.65}, "notes_on_the_results": {"doubts": ["No barrier was found.", "At 400 °C its product mostly falls back."]}}, {"equation": "OH* + MeSO₃H → O₃SMe* + H₂O (one of its paths)", "r²SCAN+rVV10": {"reaction_energy_with_the_by_product_in_the_gas_eV": -0.35}, "notes_on_the_results": {"doubts": ["No barrier was found."]}}]}}, "inhibitor_layers": {"TiN(100)": {"form": "a layer of CH₃SO₃ from MeSO₃H, held by O–Ti bonds (MeSO₃H → CH₃SO₃* + ½ H₂)", "doubts": ["Some of these results are doubtful; see the notes after them."], "molecules_per_nm2": 5.6, "height_Å": 4.5, "bonds_to_the_face": {"O–Ti": {"for_each_molecule": 2.0, "mean_Å": 2.04}}, "share_of_the_face_hidden_from_above": 1.0, "widest_opening_from_above_Å": 0.0, "widest_opening_with_one_missing_Å": 3.0, "energy_of_adding_the_first_eV": {"r²SCAN+rVV10": -3.04, "rev-vdW-DF2": -2.67, "optB88-vdW": -2.86, "spread": "0.37 eV (12%)"}, "loss_by_heat": {"equation": "CH₃O₃S* → CH₃O₂S* + O*", "doubts": ["An acid's layer on a metal may also decompose by C–H scission, which wasn't searched, and so may go far sooner than this.", "Some of these results are doubtful; see the notes after them."], "reaction_energy_eV": {"r²SCAN+rVV10": 1.74, "rev-vdW-DF2": 1.55, "optB88-vdW": 1.37, "spread": "0.37 eV (21%)"}, "vibrations": "calculated and estimated", "log10_rate_of_crossing_its_top_per_molecule_per_second": {"r²SCAN+rVV10": [-5.6, -1.3, 1.5], "rev-vdW-DF2": [-3.3, 0.5, 3.0], "optB88-vdW": [-2.1, 1.4, 3.7], "spread": [3.5, 2.7, 2.2]}, "notes_on_the_results": {"doubts": ["By r²SCAN+rVV10 at 400 °C its product mostly falls back, so its rate of crossing is an upper limit on its decomposing by this path.", "In CH₃O₃S* → CH₃O₂S* + O* nothing was followed to the gas. Its products lie where the path ended, which may be far above their lowest places. So the molecule may decompose nearly as fast as it crosses that top."]}}, "loss_by_H₂": {"equation": "CH₃O₃S* + H₂ → MeSO₃H + H*", "reaction_energy_with_the_by_product_in_the_gas_eV": {"r²SCAN+rVV10": 3.37, "rev-vdW-DF2": 3.03, "optB88-vdW": 3.29, "spread": "0.34 eV (10%)"}, "vibrations": "calculated", "log10_rate_per_molecule_per_second": {"r²SCAN+rVV10": [-22.6, -16.1, -12.4], "rev-vdW-DF2": [-21.3, -15.7, -12.1], "optB88-vdW": [-22.1, -16.1, -12.4], "spread": [1.3, 0.4, 0.3]}}, "notes_on_the_results": {"doubts": ["The program warned of the cell with 11 molecules (density in vacuum)."]}}}, "precursor_on_a_full_layer": {"TiN(100)": {"note": "These take the layer as given, though r²SCAN+rVV10 doesn't show it to stay at 550 °C.", "cell": "1.78 nm², with 240 atoms in the slab and its layer, 2×2 k-points and a cutoff of 540 eV", "whole_molecule": {"held_by": "no bond or hydrogen bond, going by distances", "shortest_distances_Å": {"its Mo to an inhibitor's O": 3.4}, "height_of_its_Mo_above_the_undisturbed_layer's_highest_heavy_atom_Å": 3.1, "bader_charge_of_the_bound_molecule_e": -0.2, "binding_energy_eV": {"r²SCAN+rVV10": -0.45, "rev-vdW-DF2": -0.35, "optB88-vdW": -0.51, "spread": "0.16 eV (36%)"}, "vibrations": "estimated", "desorption": {"log10_rate_constant_per_second": {"r²SCAN+rVV10": ["at once", "at once", "at once"], "rev-vdW-DF2": ["at once", "at once", "at once"], "optB88-vdW": [12.9, "at once", "at once"]}}}}, "Al₂O₃": {"note": "These take the layer as given, though r²SCAN+rVV10 doesn't show it to stay at 550 °C.", "cell": "1.11 nm², with 135 atoms in the slab and its layer, 1×1 k-points and a cutoff of 540 eV", "whole_molecule": {"held_by": "bonding of its Mo to an inhibitor's O and hydrogen bonding of its O to the face's H", "shortest_distances_Å": {"its O to the face's H": 1.72, "its Mo to an inhibitor's O": 2.29}, "height_of_its_Mo_above_the_undisturbed_layer's_highest_heavy_atom_Å": 0.0, "bader_charge_of_the_bound_molecule_e": -0.05, "binding_energy_eV": {"r²SCAN+rVV10": -0.93, "rev-vdW-DF2": -0.69, "optB88-vdW": -0.93, "HSE06-D3(BJ)": -1.04, "ωB97M-V": -0.98, "spread": "0.35 eV (38%)"}, "vibrations": "estimated", "desorption": {"log10_prefactor_per_second_at_400_C": 17.3, "log10_rate_constant_per_second": {"r²SCAN+rVV10": [9.7, 11.4, 12.4], "rev-vdW-DF2": [12.0, "at once", "at once"], "optB88-vdW": [9.7, 11.4, 12.5], "HSE06-D3(BJ)": [8.7, 10.6, 11.8], "ωB97M-V": [9.2, 11.0, 12.2], "spread": [3.3, null, null]}}}, "other_reactions": [{"equation": "O–H* + MoO₂Cl₂ → O–MoO₂Cl* + HCl", "r²SCAN+rVV10": {"reaction_energy_with_the_by_product_in_the_gas_eV": 0.39}}]}}, "precursor_on_a_layer_with_one_molecule_missing": {"TiN(100)": {"note": "These take the layer as given, though r²SCAN+rVV10 doesn't show it to stay at 550 °C.", "cell": "1.78 nm², with 232 atoms in the slab and its layer, 2×2 k-points and a cutoff of 540 eV", "whole_molecule": {"held_by": "bonding of its O to the face's Ti and bonding of its Mo to an inhibitor's O", "shortest_distances_Å": {"its Mo to an inhibitor's O": 2.11, "its O to the face's Ti": 1.78}, "height_of_its_Mo_above_the_undisturbed_layer's_highest_heavy_atom_Å": -0.1, "bader_charge_of_the_bound_molecule_e": -0.58, "binding_energy_eV": {"r²SCAN+rVV10": -1.89, "rev-vdW-DF2": -1.19, "optB88-vdW": -1.53, "spread": "0.70 eV (37%)"}, "vibrations": "estimated", "desorption": {"log10_prefactor_per_second_at_400_C": 19.1, "log10_rate_constant_per_second": {"r²SCAN+rVV10": [1.6, 5.5, 8.0], "rev-vdW-DF2": [8.3, 10.7, 12.2], "optB88-vdW": [5.1, 8.2, 10.2], "spread": [6.7, 4.2]}}}, "reactions": "The products of scission of its Mo–Cl bond didn't keep their bonds as DFT relaxed them. The products of an attack at the O that anchors the inhibitor, with a ligand going to the face's Ti didn't keep their bonds as DFT relaxed them."}, "Al₂O₃": {"note": "These take the layer as given, though r²SCAN+rVV10 doesn't show it to stay at 550 °C.", "cell": "1.11 nm², with 129 atoms in the slab and its layer, 1×1 k-points and a cutoff of 540 eV", "doubts": ["Some of these results are doubtful; see the notes after them."], "whole_molecule": {"held_by": "bonding of its O to the face's Al and bonding of its Mo to an inhibitor's O", "shortest_distances_Å": {"its Mo to an inhibitor's O": 2.16, "its O to the face's Al": 1.96}, "height_of_its_Mo_above_the_undisturbed_layer's_highest_heavy_atom_Å": -1.4, "bader_charge_of_the_bound_molecule_e": -0.17, "binding_energy_eV": {"r²SCAN+rVV10": -1.29, "rev-vdW-DF2": -1.04, "optB88-vdW": -1.29, "HSE06-D3(BJ)": -1.35, "ωB97M-V": -1.23, "spread": "0.31 eV (24%)"}, "vibrations": "estimated", "desorption": {"log10_prefactor_per_second_at_400_C": 17.6, "log10_rate_constant_per_second": {"r²SCAN+rVV10": [8.0, 9.7], "rev-vdW-DF2": [7.6, 9.8, 11.2], "optB88-vdW": [8.0, 9.8], "HSE06-D3(BJ)": [4.6, 7.5, 9.4], "ωB97M-V": [5.8, 8.4, 10.1]}}}, "fastest_reaction_by_r²SCAN+rVV10_at_400_C": {"equation": "O–H* + MoO₂Cl₂ → O–MoO₂Cl* + HCl", "sort": "exchange of its Cl with the face's O–H", "lengths_at_its_top_Å": {"O–H, parting": 1.22, "H–Cl, forming": 1.52, "Mo–O, forming": 1.97}, "reaction_energy_with_the_by_product_in_the_gas_eV": {"r²SCAN+rVV10": -0.03, "rev-vdW-DF2": 0.01, "optB88-vdW": -0.18, "HSE06-D3(BJ)": -0.32, "ωB97M-V": -0.06, "spread": "0.33 eV"}, "vibrations": "calculated and estimated", "log10_prefactor_per_second_at_400_C": 13.2, "notes_on_the_results": {"doubts": ["In DFT its products didn't keep the equation's bonds while they lay together on the surface, so only their energy apart is given."]}}, "other_reactions": [{"equation": "[CH₃O₃S]* + MoO₂Cl₂ → Cl* + [CH₃O₃S]MoO₂Cl, where the inhibitor's group is in square brackets", "doubts": ["Some of these results are doubtful; see the notes after them."], "r²SCAN+rVV10": {"reaction_energy_with_the_by_product_in_the_gas_eV": 0.69}, "notes_on_the_results": {"doubts": ["Other bonds changed too, or an inhibitor was pushed up, and the energies include that."]}}], "notes_on_the_results": {"doubts": ["Other bonds changed too, or an inhibitor was pushed up, and the energies include that."]}}}}